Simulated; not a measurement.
{"formula": "Mn2ZrWO8", "space_group": "Cmmm", "property": "altermagnetism and spin splitting", "method": {"name": "r²SCAN+U (U = 1.7 eV on Mn and 3 eV on W)", "program": "dft", "known_error": "Its classing of a given order agreed with a second analysis for all 137 antiferromagnets in our tests, so it is as sure as the calculated order and structure."}, "notes": ["The values leave out spin–orbit coupling.", "The remaining notes are on the crystal's structure and ground state.", "In our tests on oxides, the gap in r²SCAN with a U missed measured ones by 0.5 eV on average, and was about as often too wide as too narrow.", "r²SCAN+U can choose the wrong magnetic order, or give one to a crystal that really has none."], "structure": {"cell": {"a": 6.522, "b": 7.024, "c": 6.05}, "sites": [["Mn", "4k", 0, 0, 0.2496], ["Zr", "2b", 0.5, 0, 0], ["W", "2c", 0.5, 0, 0.5], ["O", "4g", 0.1834, 0, 0], ["O", "4h", 0.1974, 0, 0.5], ["O", "8n", 0, 0.3158, 0.2704]], "relaxed_in": "r²SCAN+U (U = 1.7 eV on Mn and 3 eV on W)", "starting_structure": "a calculated one from the Alexandria database"}, "values": {"is_altermagnet": false, "largest_spin_moment_within_a_sphere_μB": 3.36}, "ground_state": {"method": "r²SCAN+U", "program": "dft", "energy_above_hull_meV_per_atom": 58, "magnetic_order": "antiferromagnetic"}, "notes_on_the_results": {"notes": ["In the calculated order, spins are opposed in all of the Mn–Mn pairs at 3.02 Å. The real crystal's pattern can be another.", "It isn't an altermagnet, since a translation takes one spin's atoms to the other's, which makes the two spins' bands the same at every k-point. None of the orders that were searched is one."]}}